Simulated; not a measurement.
{"formula": "Ca5Ge2P", "space_group": "Pbam", "property": "relaxed structure and formation energy", "method": {"name": "r²SCAN", "program": "dft", "known_error": "On alloys and other crystals with few anions or none in our tests, it missed measured formation enthalpies by 0.05 eV per atom and volumes by 1.5% on average. Its competing phases and elements may have used any of our builds. Put on one zero, their energies agreed within 0.13 meV per atom in nine of ten, but about one magnetic run in fifty ended in another state."}, "notes": ["A learned potential took the relaxation's first steps, and DFT finished it. No distortion of lower symmetry was looked for, except any that an order of spins or orbitals brings, so the crystal may be unstable against one.", "The hull is built from a list of measured and predicted phases of these elements, in the same method. Most of those were relaxed by a learned potential and then loosely by DFT, which in a few left the potential's cell as it was.", "The states at the Fermi level are averaged over about 0.1 eV.", "A label such as Ca1 counts that element's sites, in the structure's order.", "The formation energy is relative to fcc Ca, diamond Ge and black P (measured enthalpies usually start from red P or else from white P, which lies higher).", "Our list of phases has no other structure of this formula, so none was compared."], "values": {"formation_energy_eV_per_atom": -0.855, "energy_above_hull_meV_per_atom": 63, "cohesive_energy_eV_per_atom": 3.55, "band_gap_eV": 0.0, "states_at_fermi_level_per_eV_per_atom": 0.14, "unenhanced_sommerfeld_coefficient_mJ_per_K2_per_mol_of_atoms": 0.33, "density_g_per_cm3": 2.8, "volume_Å3_per_atom": 27.88, "magnetic_order": "none", "dimensions_of_bonding": 3, "is_polar": false, "nearest_neighbours_Å": {"Ca–P": 2.79, "Ca–Ge": 3.1}, "neighbours": {"Ca1": "4 Ge at 3.10 Å and 6 Ca (2 at 3.67 and 4 at 3.70 Å)", "Ca2": "1 P at 2.90 Å, 4 Ge (2 at 3.17 and 2 at 3.23 Å) and 5 Ca (3 at 3.67 and 2 at 3.68 Å)", "Ca3": "2 P at 2.79 Å (96° apart), 2 Ge at 3.14 and 3.16 Å and 7 Ca at 3.67 to 3.75 Å", "Ge": "8 Ca at 3.10 to 3.23 Å", "P": "6 Ca (4 at 2.79 and 2 at 2.90 Å) [PCa₆ octahedron, angles 81 to 99°]"}, "lowest_mixture_of_other_formulas": [{"formula": "Ca2Ge", "space_group": "Pnma", "share_of_atoms": 0.562, "formation_energy_eV_per_atom": -0.723, "structure_is_from": "the Materials Project"}, {"formula": "Ca3P2", "space_group": "C2/m", "share_of_atoms": 0.312, "formation_energy_eV_per_atom": -1.334, "structure_is_from": "OQMD"}, {"formula": "CaGe", "space_group": "Cmcm", "share_of_atoms": 0.125, "formation_energy_eV_per_atom": -0.757, "structure_is_from": "the Materials Project"}], "energy_above_that_mixture_meV_per_atom": 63}, "structure": {"cell": {"a": 8.239, "b": 13.077, "c": 4.14}, "sites": [["Ca", "2a", 0, 0, 0], ["Ca", "4g", 0.1759, 0.308, 0], ["Ca", "4h", 0.1636, 0.5998, 0.5], ["Ge", "4h", 0.0248, 0.8247, 0.5], ["P", "2c", 0, 0.5, 0]], "relaxed_in": "r²SCAN", "before_relaxation": {"source": "a calculated one from the Alexandria database", "space_group": "Pbam", "cell": {"a": 8.287, "b": 13.113, "c": 4.15}, "sites": [["Ca", "2a", 0, 0, 0], ["Ca", "4g", 0.1741, 0.3084, 0], ["Ca", "4h", 0.165, 0.5986, 0.5], ["Ge", "4h", 0.0269, 0.8246, 0.5], ["P", "2c", 0, 0.5, 0]]}}, "notes_on_the_results": {"notes": ["No moments survive from a start with parallel spins.", "Its electrons could fill whole bands, but these overlap the next by at least 1.44 eV."]}, "run_times": {"relaxation_and_ground_state": ["The learned potential PET-MAD, first guess at the structure, which DFT may not use (16 atoms): 16 s on 4 vCPUs (AMD EPYC).", "r²SCAN single point, 2 runs (16 atoms): 22 s (72 k-points, light settings) and 65 s (30 k-points, spin-polarised) on 4 vCPUs (Intel Xeon).", "r²SCAN single point, 2 runs (16 atoms): 12 s (72 k-points, spin-polarised, light settings) and 21 s (210 k-points) on 16 vCPUs (Intel Xeon).", "r²SCAN relaxation (16 atoms, 135 k-points, 5 steps): 27 s on 16 vCPUs (Intel Xeon).", "r²SCAN single point with band energies (16 atoms, 120 k-points, bands at 117 k-points): 38 s on 16 vCPUs (Intel Xeon).", "Together these used 33 vCPU-minutes."]}}